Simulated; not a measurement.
{"formula": "Bi6ZrO8(PO4)2", "space_group": "C2", "property": "piezoelectric response", "method": {"name": "r²SCAN, from the Berry phases and stresses of strained cells, the Born charges and the vibrations at Γ, at 0 K", "program": "dft", "known_error": "In our tests of r²SCAN on three crystals like wurtzite, d₃₃ was 2 to 20% from the measured one, and a soft crystal's coefficients, or those whose electrons' and atoms' parts largely cancel, can be much further off."}, "notes": ["The coefficients are the independent ones of one domain, in Voigt's notation, with x along a and y in the plane of a and b. e is for a held strain, and d for a free crystal. Both change sign in the inverted crystal.", "The values leave out spin–orbit coupling.", "The remaining notes are on the crystal's structure and ground state.", "With spin–orbit coupling a gap in r²SCAN is usually too narrow, so it needn't be nearer the real one than the gap without."], "caution": "Some of these results are doubtful; see the notes after them.", "values": {"largest_longitudinal_e_C_per_m2": 1.73, "largest_longitudinal_d_pC_per_N": null, "largest_shear_d_pC_per_N": null, "size_of_hydrostatic_d_pC_per_N": 15.3, "largest_longitudinal_g_mV_m_per_N": null, "largest_thickness_coupling_k2_percent": 6.5, "largest_shear_thickness_coupling_k2_percent": null, "largest_clamped_film_e31f_C_per_m2": 1.18, "largest_harvesting_figure_GPa": null, "e_C_per_m2": {"e14": 0.18, "e16": 0.2, "e21": 0.98, "e22": 1.65, "e23": 0.6, "e25": -0.49, "e34": 0.98, "e36": -0.56}, "d_pC_per_N": null, "elastic_constants_GPa": {"C11": 87.5, "C12": 27.6, "C13": 47.0, "C22": 156, "C23": 32.2, "C33": 131, "C44": 34.7, "C55": 35.6, "C66": 4.5, "C15": -13.1, "C25": -8.3, "C35": -13.3, "C46": 2.1}}, "structure": {"cell": {"a": 15.544, "b": 5.476, "c": 11.421, "beta": 132.69}, "sites": [["Bi", "4c", 0.0088, 0, 0.35], ["Bi", "4c", 0.1649, 0.4969, 0.6778], ["Bi", "4c", 0.1795, 0.5591, 0.0169], ["Zr", "2a", 0, 0.9924, 0], ["P", "4c", 0.1341, 0.4889, 0.2798], ["O", "2b", 0, 0.2511, 0.5], ["O", "2b", 0, 0.7656, 0.5], ["O", "4c", 0.0508, 0.7039, 0.1678], ["O", "4c", 0.0708, 0.2521, 0.175], ["O", "4c", 0.1402, 0.474, 0.4174], ["O", "4c", 0.1463, 0.7383, 0.8187], ["O", "4c", 0.1473, 0.232, 0.8144], ["O", "4c", 0.153, 0.9319, 0.0577], ["O", "4c", 0.2501, 0.5139, 0.3198]], "relaxed_in": "r²SCAN", "starting_structure": "a guess, made by putting other elements into another crystal's structure, and relaxing or resizing it with learned potentials"}, "ground_state": {"method": "r²SCAN", "program": "dft", "energy_above_hull_meV_per_atom": 0, "magnetic_order": "none"}, "notes_on_the_results": {"notes": ["Strain coefficients, for a free crystal, as calculated but too unsure to count: d₁₄ = 2.6, d₁₆ = 43.6, d₂₁ = 7.7, d₂₂ = 8.9, d₂₃ = −1.3, d₂₅ = −9.3, d₃₄ = 37.0 and d₃₆ = −143 pC/N.", "The longitudinal e is largest in size along (x, y, z) = (−0.24, 0.86, 0.46), at +1.73 C/m². Of that, −0.07 comes from the electrons with the atoms held, and +1.80 from the atoms' shifts.", "A plate's most nearly longitudinal thickness vibration has a coupling k² of up to 6.5%, with the plate's normal along (x, y, z) = (−0.56, 0.72, 0.41). Along it, the static permittivity with the cell held is 33.5, and the stiffness against stretching is 104 GPa. A shear thickness vibration's k² is too unsure to count as a result, since a small error in the forces would change it by more than a quarter.", "In a film that its substrate holds in the plane, the transverse coefficient e₃₁,f, which is the charge on its faces for a stretch in the plane, is up to 1.18 C/m² in size, with the film's normal along (x, y, z) = (−0.41, −0.41, 0.82). With that normal, e₃₁,f is +1.18 C/m² for a stretch along (x, y, z) = (−0.48, 0.86, 0.19), against −0.12 for one across that. Of the +1.18, −0.05 comes from the electrons with the atoms held, and +1.23 from the atoms' shifts, to which the vibration at 48 cm⁻¹ (50% Bi and 45% O, by kinetic energy) gives +0.67. Its square over the permittivity is too unsure to count as a result, since a small error in the forces would change that by more than a quarter.", "The strain coefficients d are too unsure to count one by one, since together they would change by more than a quarter with C₁₁, C₂₂, … C₆₆ each 1 GPa stiffer and the vibrations stiffer by their likely error. Most of that change comes from the vibrations, the lowest of which is at 40 cm⁻¹. So stiffened, the largest longitudinal d would be 23.9 pC/N, a plate's largest voltage coefficient g would be 82.9 mV m/N and the largest shear coefficient would be 56.5 pC/N. The hydrostatic coefficient, which is the polarisation that an equal pressure on all sides gives, is less sensitive, and is 15.3 pC/N in size. The least principal strain coefficient for a field along the polar axis is too unsure to count as a result, since a small error in the forces would change it by more than a quarter.", "Those oversensitive figures came out as follows: the shear k² 13.0%, e₃₁,f²/ε 4.7 GPa, the largest longitudinal d 47.6 pC/N, a plate's largest g 149.6 mV m/N, the largest shear coefficient 143.3 pC/N and the least principal strain coefficient −3.3 pC/N.", "The remaining notes are on the crystal's structure and ground state.", "Without spin–orbit coupling, a wide gap in r²SCAN of an oxide of Bi is typically within about 10% of the measured edge of absorption."]}, "run_times": {"this_property": ["r²SCAN DFPT Γ-point phonons, permittivity and Born charges with their ground state (25 atoms, 24 k-points, further k-points of its own for the field's response): 2.2 min on 16 vCPUs (Intel Xeon).", "r²SCAN DFPT Γ-point phonons with their ground state (25 atoms, 108 k-points): 4.9 min on 16 vCPUs (Intel Xeon).", "r²SCAN single point with Berry-phase polarisation, 9 runs (25 atoms, 5×5×5 k-mesh): 25 to 53 s each on 16 vCPUs (Intel Xeon), summing to 5.4 min.", "Together these used 3.3 vCPU-hours."]}}